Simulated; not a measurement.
{"formula": "GeV2O4F2", "space_group": "Pnma", "property": "refractive index and optical absorption", "method": {"name": "r²SCAN+U by independent particles, moved to HSE06's gap, without excitons, local fields, phonons or spin–orbit coupling", "program": "dft", "known_error": "We have no test on magnets, and in our tests on 54 other crystals with direct gaps over 1.2 eV, it missed the refractive index measured below the gap by 3% on average."}, "notes": ["The onsets share the error of HSE06's gap. In our tests on seven magnetic oxides of Ti or V, HSE06's gap was 0.9 to 2.2 eV wider than the measured one.", "The remaining notes are on the crystal's structure and ground state.", "In our tests on oxides, the gap in r²SCAN with a U missed measured ones by 0.5 eV on average, and was about as often too wide as too narrow.", "r²SCAN+U can choose the wrong magnetic order, or give one to a crystal that really has none."], "caution": "Some of these results are doubtful; see the notes after them.", "values": {"refractive_index_at_long_wavelengths": 1.85, "electronic_permittivity": 3.42, "refractive_index_at_589_nm": 1.89, "refractive_index_at_589_nm_by_polarisation": {"along a": 1.89, "along b": 1.9, "along c": 1.88}, "birefringence_at_long_wavelengths": 0.025, "birefringence_at_589_nm": 0.023, "abbe_number": 26, "onset_of_direct_absorption_at_1_per_μm_eV": 3.23, "onset_above_band_gap_eV": 0.09, "onset_of_direct_absorption_at_10_per_μm_eV": 3.5, "direct_absorption_at_589_nm_per_μm": 0, "efficiency_of_an_ideal_solar_cell_0.5_μm_thick_by_direct_absorption_percent": 2.6}, "structure": {"cell": {"a": 9.4, "b": 8.972, "c": 4.9}, "sites": [["Ge", "4c", 0.058, 0.25, 0.102], ["V", "8d", 0.1302, 0.5849, 0.4106], ["O", "4c", 0.2418, 0.25, 0.0528], ["O", "4c", 0.4662, 0.25, 0.7136], ["O", "8d", 0.0048, 0.0909, 0.2871], ["F", "8d", 0.2523, 0.5633, 0.0891]], "relaxed_in": "r²SCAN+U (U = 1 eV on V)", "starting_structure": "a measured one from the Crystallography Open Database"}, "ground_state": {"method": "r²SCAN+U", "program": "dft", "energy_above_hull_meV_per_atom": 0, "magnetic_order": "antiferromagnetic"}, "notes_on_the_results": {"notes": ["Every transition is moved up by 1.66 eV, which makes the least direct gap 3.14 eV, as in HSE06. That is also its band gap.", "The transition across r²SCAN+U's least direct gap, at Γ, is forbidden or nearly so: its Kane energy 2|p|²/m is under 0.01 eV. No transition at that point up to 3.0 eV higher has a mean Kane energy of 1 eV.", "The polarisations' onsets lie close together: their spread, from where one reaches 1 per μm to where all do, is 0.05 eV.", "Up to 10 eV, the mean ε₂, smoothed, has peaks of 0.76 at 3.5 eV, 2.6 at 6.1 eV and 4.7 at 9.2 eV.", "Sunlight (AM1.5G) offers 1.2 mA/cm² above the band gap of 3.14 eV, of which a film 500 nm thick on a mirror, with no reflection at its front, absorbs 1.0. With only the radiative loss of a perfect absorber with that gap, a film's efficiency would be 2.6%. That is as uncertain as the absorption near the edge.", "The shift exceeds the gap that it corrects, so the strength of the absorption near the edge is uncertain. Where that absorption is strong, the index is uncertain too, even at long wavelengths. In a magnet one shift for all transitions is crude, and those within an ion's own shell, which colour many such crystals, are missing."]}, "run_times": {"this_property": ["HSE06 single point (36 atoms, 45 k-points, spin-polarised): 3.0 min on 16 vCPUs (AMD EPYC).", "r²SCAN+U single point with independent-particle optics, 2 runs (36 atoms, 96 k-points, spin-polarised): 3.1 min (1 k-point for the optics, 85 empty bands) and 30 min (135 empty bands) on 16 vCPUs (AMD EPYC).", "Together these used 9.8 vCPU-hours."]}}